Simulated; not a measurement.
{"formula": "TaN", "space_group": "P-62m", "property": "dilute substitutional solute", "of": {"solute": "In"}, "method": {"name": "r²SCAN supercell, relaxed in a fixed cell and corrected for its strain", "program": "dft", "known_error": "In pure non-magnetic metals, plain r²SCAN missed 22 measured heats of solution by 0.13 eV on average and up to 0.5, 32 changes of volume by 0.6 Å³ and up to 3.8, with transition metals' the worst, and 18 bindings with a vacancy by 0.07 eV and up to 0.2, and all three heats at saturation were 0.3 to 0.7 eV too high; no compound was checked."}, "notes": ["One atom of In took the place of one of Ta or N in a supercell of 72 atoms that repeats every 10.2 Å, and the atoms were relaxed in the fixed cell. Each of three unlike sites was calculated.", "No site between the atoms was calculated. Each relaxation kept its starting symmetry, so a lower form with less would have been missed. Zero-point motion and the entropy of vibrations are left out.", "An element's sites are numbered in the order in which the structure lists them.", "The values leave out spin–orbit coupling."], "structure": {"cell": {"a": 5.201, "c": 2.908}, "sites": [["Ta", "1a", 0, 0, 0], ["Ta", "2d", "1/3", "2/3", 0.5], ["N", "3f", 0.3923, 0, 0]], "relaxed_in": "r²SCAN", "starting_structure": "a measured one from the Crystallography Open Database"}, "values": {"replaces": "Ta", "site": ["Ta", "1a", 0, 0, 0], "heat_of_solution_from_its_element_eV": 2.64, "chemical_potential_of_the_replaced_atom_for_that_heat_from_its_element_eV": -1.69, "heat_of_solution_at_saturation_eV": 2.64, "change_of_volume_Å3_per_solute_atom": 3.3}, "ground_state": {"method": "r²SCAN", "program": "dft", "energy_above_hull_meV_per_atom": 0, "magnetic_order": "none"}, "notes_on_the_results": {"notes": ["Its heat of solution on Ta1 is 2.64 eV, counted from tetragonal In (space group I4/mmm). That is for the growth of the host that favours the solute most, with a chemical potential, counted from the element at 0 K, of −1.69 eV for Ta, in equilibrium with N₂ gas at 1000 K and 1 bar. It would be 3.23 eV on Ta2 and 9.88 eV on N, in the growth that favours each. None of the compounds of In that were calculated would form first in that growth, so the heat at saturation is the same. The higher that is, the less dissolves.", "Relaxing moves the nearest atoms: 3 N by 0.15 Å outwards on average. By the cell's stress and the host's bulk modulus, each atom of In would swell the crystal by 3.3 Å³, or 29% of a mean atom's volume. No moment was put on the solute."]}, "run_times": {"this_property": ["Choice of a supercell: 3 s on 16 vCPUs (Intel Xeon).", "r²SCAN single point, 3 runs (6 atoms, 2,592 k-points): 24 to 29 s each on 4 vCPUs (AMD EPYC), summing to 80 s.", "r²SCAN single point, 6 runs (72 atoms): from 60 s (3×3×3 k-mesh, spin-polarised) to 4.4 min (6×6×6 k-mesh) on 16 vCPUs (AMD EPYC), summing to 15 min.", "r²SCAN relaxation in a fixed cell, 6 runs (72 atoms, 3×3×3 k-mesh): from 42 s (4 steps) to 68 s (5 steps) on 16 vCPUs (AMD EPYC), summing to 5.6 min.", "Together these used 5.6 vCPU-hours.", "Its runs, timed or not, include those on the perfect crystal, but not any shared ones behind its elements' energies and its competing phases."]}}